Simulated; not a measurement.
{"formula": "BaAg2SiTeS3", "space_group": "Cm", "property": "band gap", "method": {"name": "HSE06, without phonons or spin–orbit coupling, but for the values that name the coupling", "program": "dft", "known_error": "In our tests on 80 compounds of Cu or Ag, HSE06 missed the measured gap by 0.35 eV on average, and was usually too narrow."}, "notes": ["The change that spin–orbit coupling makes to the gap is from HSE06 made self-consistent with it.", "Coordinates of k are in the reciprocal axes of the conventional cell."], "values": {"band_gap_eV": 1.8, "gap_type": "indirect", "valence_top_at": "zone-boundary point k = (1, 0, −0.5)", "conduction_bottom_at": "Γ", "least_direct_gap_eV": 2.1, "least_direct_gap_at": "zone-boundary point k = (1, 0, −0.5)", "band_gap_with_spin_orbit_eV": 1.79, "least_direct_gap_with_spin_orbit_eV": 2.09}, "structure": {"cell": {"a": 8.259, "b": 9.503, "c": 6.393, "beta": 127.74}, "sites": [["Ag", "4b", 0, 0.2384, 0], ["Ba", "2a", 0.4866, 0, 0.4561], ["Si", "2a", 0.0443, 0, 0.5318], ["Te", "2a", 0.6852, 0, 0.1067], ["S", "2a", 0.0478, 0, 0.8669], ["S", "4b", 0.1769, 0.1863, 0.5141]], "relaxed_in": "r²SCAN+rVV10", "starting_structure": "a calculated one from the Open Quantum Materials Database"}, "ground_state": {"method": "r²SCAN+rVV10", "program": "dft", "energy_above_hull_meV_per_atom": 87, "band_gap_eV": 1.24, "band_gap_with_spin_orbit_eV": 1.23, "magnetic_order": "none"}, "run_times": {"this_property": ["HSE06 single point with band energies, 2 runs (8 atoms): 10 s (3×3×3 k-mesh, bands at 1 k-point) and 27 s (80 k-points, bands at 3 k-points) on 16 vCPUs (AMD EPYC).", "HSE06+SOC single point with band energies (8 atoms, 3×3×3 k-mesh, bands at 1 k-point): 48 s on 16 vCPUs (AMD EPYC).", "Together these used 23 vCPU-minutes."]}}